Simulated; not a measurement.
{"formula": "KSb(PO4)2", "space_group": "R-3", "property": "band gap under pressure", "method": {"name": "r²SCAN, from cells of slightly less and more volume with the shape and atoms relaxed, at 0 K", "program": "dft", "known_error": "In our tests of r²SCAN on nine mostly stiff crystals without moments, the gap's dE/d ln V was on average 1.0 eV from the measured one and its dE/dP 7 meV per GPa, though a soft crystal's error per GPa can be many times that."}, "notes": ["The slopes leave out spin–orbit coupling, which can change them.", "The remaining notes are on the crystal's structure and ground state.", "The gap in r²SCAN is typically 20 to 30% too narrow, by our tests."], "caution": "Some of these results are doubtful; see the notes after them.", "structure": {"cell": {"a": 4.784, "c": 25.423}, "sites": [["K", "3a", 0, 0, 0], ["Sb", "3b", 0, 0, 0.5], ["P", "6c", 0, 0, 0.2355], ["O", "6c", 0, 0, 0.2936], ["O", "18f", 0.017, 0.3787, 0.8792]], "relaxed_in": "r²SCAN", "starting_structure": "a calculated one from the Materials Project"}, "values": {"gap_slope_with_pressure_meV_per_GPa": 1.7, "gap_slope_with_log_volume_eV": -0.04, "least_direct_gap_slope_with_log_volume_eV": -0.63, "hydrostatic_bulk_modulus_GPa": 22.6}, "ground_state": {"method": "r²SCAN", "program": "dft", "energy_above_hull_meV_per_atom": 0, "band_gap_eV": 4.08, "band_gap_with_spin_orbit_eV": 4.07, "magnetic_order": "none"}, "notes_on_the_results": {"notes": ["With 2% less and more volume (steps of 0.02 in ln V), and the shape and atoms relaxed, the pressure changes by +0.46 and −0.44 GPa, which is a bulk modulus of 22.6 GPa. Each 1% of volume changes a by 0.11% and c by 0.77%.", "The r²SCAN gap changes by −1 meV when squeezed and by −2 meV when stretched, so dE/d ln V is −0.04 eV and dE/dP is 1.7 meV per GPa. The two sides differ, so that slope is rough.", "The least direct gap changes by +11 meV when squeezed and by −14 meV when stretched, so its dE/d ln V is −0.63 eV and its dE/dP is 27.8 meV per GPa.", "A slope of under 1 eV in the volume is within the method's error, so even its sign is unsure."]}, "run_times": {"this_property": ["r²SCAN relaxation in a fixed cell, 5 runs (12 atoms, 256 k-points): from 7 s (2 steps) to 13 s (6 steps) on 16 vCPUs (AMD EPYC), summing to 46 s.", "r²SCAN single point with band energies, 3 runs (12 atoms, bands at 33 k-points): from 7 s (50 k-points) to 9 s (64 k-points) on 4 vCPUs (AMD EPYC), summing to 24 s.", "Together these used 14 vCPU-minutes."]}}